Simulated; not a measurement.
{"formula": "ThAs", "space_group": "Pm-3m", "property": "magnetic ground state among collinear orders", "method": {"name": "r²SCAN", "program": "dft", "known_error": "On metals with no moment on V to Ni or in an f shell in our tests, it told rightly whether a magnet has a net moment or is an antiferromagnet in 4 of 7, gave moments to 7 of 18 that have no magnetic order, and made weak magnets' moments several times too large. Its competing phases and elements may have used any of our builds. Put on one zero, their energies agreed within 0.13 meV per atom in nine of ten, but about one magnetic run in fifty ended in another state."}, "notes": ["The moments are spins alone, and a site's is that within a sphere whose radius is about 0.4 of its atom's shortest bond.", "The values with spin–orbit coupling rest on a further run, with no atom moved and the spins started along c. All the others leave it out.", "The polarisation is averaged over about 0.1 eV.", "A real form can lie above another if it is made at high pressure or temperature. DFT can also misrank two forms, as r²SCAN puts rutile above anatase, and hcp Co above bcc."], "caution": "Some of these results are doubtful; see the notes after them.", "values": {"magnetic_order": "ferromagnetic", "kind_of_order_is_decided_in_this_method": true, "net_moment_μB_per_formula_unit": 0.6, "magnetisation_T": 0.14, "site_moments_μB": {"Th": 0.29}, "spin_polarisation_at_fermi_level_percent": 4, "with_spin_orbit": {"sizes_of_spin_moments_μB": {"Th": 0.24}, "net_spin_moment_μB_per_formula_unit": 0.5}, "without_it_on_the_same_k_points": {"sizes_of_spin_moments_μB": {"Th": 0.24}, "net_spin_moment_μB_per_formula_unit": 0.51}, "list_of_orders": [{"order": "parallel spins", "energy_meV_per_magnetic_atom": 0}, {"order": "no moments", "energy_meV_per_magnetic_atom": 8.4}]}, "structure": {"cell": {"a": 3.658}, "sites": [["Th", "1a", 0, 0, 0], ["As", "1b", 0.5, 0.5, 0.5]], "relaxed_in": "r²SCAN", "starting_structure": "a calculated one from the Materials Project"}, "ground_state": {"method": "r²SCAN", "program": "dft", "energy_above_hull_meV_per_atom": 354}, "notes_on_the_results": {"notes": ["By their coarse meshes of k-points, the list's energies can be several meV off.", "The crystal lies 354 meV per atom above another structure of this formula, a measured one (COD 9008741) in space group Fm-3m.", "DFT often gives a metal weak moments that the real one lacks, so this one's may not be real.", "This is the lowest state found from six collinear starts. The list's distances and energies, per Th, are from rougher runs with fewer k-points, on the structure relaxed from parallel spins. With the two compared states relaxed and with the full k-points, the best other state lies 11.6 meV per Th higher."]}}